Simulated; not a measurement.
{"formula": "YHfRh", "space_group": "Pnma", "property": "electric field gradients and quadrupole couplings", "method": {"name": "r²SCAN", "program": "dft", "known_error": "In our tests on 74 crystals, 83 quadrupole couplings of various elements lay typically 10% from the measured ones, and within 25% four times in five, though small ones can be far off."}, "notes": ["The gradients are for atoms at rest. Vzz is the tensor's principal value of largest size. A coupling is the size of eQVzz/h, for the isotope's tabulated quadrupole moment Q (Stone, IAEA, INDC(NDS)-0833, 2021).", "Spin–orbit coupling is left out, which can move the gradients at and beside Hf. In our tests it moved some heavy elements' by next to nothing, and Bi's in Bi₂Se₃ by over half."], "caution": "Some of these results are doubtful; see the notes after them.", "values": {"sites": {"Y": {"Vzz_1e21_V_per_m2": -2.59, "asymmetry": 0.06}, "Hf": {"Vzz_1e21_V_per_m2": 10.0, "asymmetry": 0.17, "Vzz_axis": "at 15° to its shortest bond (to Rh)", "isotope": "177Hf", "quadrupole_coupling_size_MHz": 817, "highest_NQR_line_MHz": 175}, "Rh": {"Vzz_1e21_V_per_m2": 12.9, "asymmetry": 0.53}}}, "structure": {"cell": {"a": 6.98, "b": 4.585, "c": 8.268}, "sites": [["Y", "4c", 0.0154, 0.25, 0.1781], ["Hf", "4c", 0.139, 0.25, 0.5752], ["Rh", "4c", 0.271, 0.25, 0.9131]], "relaxed_in": "r²SCAN", "starting_structure": "a guess, made by putting other elements into another crystal's structure, and relaxing or resizing it with learned potentials"}, "ground_state": {"method": "r²SCAN", "program": "dft", "energy_above_hull_meV_per_atom": 0, "magnetic_order": "none"}, "notes_on_the_results": {"notes": ["At Y and Rh, a coarser mesh of k-points may change the gradient by up to a quarter, or by 0.04 × 10²¹ V/m² where it is small."]}, "run_times": {"this_property": ["r²SCAN single point with electric field gradients (12 atoms, 672 k-points): 27 s on 16 vCPUs (AMD EPYC).", "r²SCAN single point with electric field gradients (12 atoms, 320 k-points): 45 s on 4 vCPUs (AMD EPYC).", "Together these used 10 vCPU-minutes."]}}